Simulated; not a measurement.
{"formula": "CsLiPuTe3", "space_group": "Cmcm", "property": "relaxed structure and formation energy", "method": {"name": "r²SCAN+rVV10", "program": "dft", "known_error": "On compounds of Pa to Cm in our tests, with or without rVV10, it missed over 50 measured formation enthalpies by 0.07 to 0.08 eV per atom and 147 volumes by 2.2% on average."}, "notes": ["A learned potential took the relaxation's first steps, and DFT finished it. No distortion of lower symmetry was looked for, except any that an order of spins or orbitals brings, so the crystal may be unstable against one.", "The values with spin–orbit coupling rest on a further run, with no atom moved and the spins started along c. All the others leave it out. With Pa to Cm we haven't tested the coupling's effect on the formation energy against measurement, and it can differ much between functionals and between programs.", "The hull is built from a list of measured and predicted phases of these elements, in the same method. Most of those were relaxed by a learned potential and then loosely by DFT, which in a few left the potential's cell as it was.", "In our tests the cohesive energies of Th to Cm missed by up to 1 eV per atom.", "The density takes Pu's mass number as 244.", "A label such as Te1 counts that element's sites, in the structure's order.", "The formation energy is relative to bcc Cs, bcc Li, distorted δ-Pu (not its usual form, antiferromagnetic in r²SCAN+rVV10, unlike the real metal) and trigonal Te.", "Our list of phases has no other structure of this formula, so none was compared.", "A partly filled 5f shell has several states in r²SCAN, and a calculation can end in one that is up to 0.1 eV per atom above the lowest, with another gap and another ranking of the magnetic orders.", "The moments on plutonium are the spins alone, without the orbital moment, which opposes the spin and is usually as large or larger. The real moments on plutonium, and their order, may be quite different, or they may vanish. With five 5f electrons plutonium's real moment is about 1 μB at most, and with six it is zero, so a larger spin here doesn't mean a larger real moment.", "Plutonium has no stable isotope, so this crystal is radioactive.", "Its gap is called direct or indirect in the zone of the magnetic cell, which is twice as large as the crystal's primitive cell and folds its bands.", "Its band edges weren't searched for again with spin–orbit coupling, so its gap with that may be too wide. Its two gaps alone don't show whether spin–orbit coupling has inverted the bands.", "r²SCAN+rVV10 can choose the wrong magnetic order, or give one to a crystal that really has none."], "caution": "Some of these results are doubtful; see the notes after them.", "structure": {"cell": {"a": 4.568, "b": 16.092, "c": 11.713}, "sites": [["Cs", "4c", 0, 0.2559, 0.25], ["Li", "4c", 0, 0.5399, 0.25], ["Pu", "4a", 0, 0, 0], ["Te", "4c", 0, 0.9453, 0.25], ["Te", "8f", 0, 0.377, 0.5455]], "relaxed_in": "r²SCAN+rVV10", "before_relaxation": {"source": "a calculated one from the Open Quantum Materials Database", "space_group": "Cmcm", "cell": {"a": 4.576, "b": 16.59, "c": 11.673}, "sites": [["Cs", "4c", 0, 0.2575, 0.25], ["Li", "4c", 0, 0.5364, 0.25], ["Pu", "4a", 0, 0, 0], ["Te", "4c", 0, 0.9451, 0.25], ["Te", "8f", 0, 0.3806, 0.5463]]}}, "values": {"formation_energy_eV_per_atom": -1.25, "energy_above_hull_meV_per_atom": 33, "cohesive_energy_eV_per_atom": 3.52, "band_gap_eV": 0.22, "gap_is_direct": false, "least_direct_gap_eV": 0.34, "density_g_per_cm3": 5.91, "volume_Å3_per_atom": 35.88, "magnetic_order": "antiferromagnetic", "kind_of_order_is_decided_in_this_method": true, "net_moment_μB_per_formula_unit": 0.0, "formation_energy_with_spin_orbit_eV_per_atom": -1.256, "band_gap_with_spin_orbit_eV": 0.14, "dimensions_of_bonding": 3, "is_polar": false, "nearest_neighbours_Å": {"Li–Te": 2.74, "Pu–Te": 3.06, "Cs–Te": 3.81}, "neighbours": {"Cs": "8 Te (2 at 3.81, 4 at 3.94 and 2 at 3.97 Å)", "Li": "4 Te at 2.74 Å [LiTe₄ tetrahedron, angles 106 to 122°]", "Pu": "6 Te (2 at 3.06 and 4 at 3.07 Å) [PuTe₆ octahedron, angles 84 to 96°]", "Te1": "2 Li at 2.74 Å (113° apart), 2 Pu at 3.06 Å and 2 Cs at 3.81 Å", "Te2": "1 Li at 2.74 Å, 2 Pu at 3.07 Å and 3 Cs (2 at 3.94 and 1 at 3.97 Å)"}, "shortest_distances_of_other_pairs_Å": {"Li–Pu": 3.77}, "lowest_mixture_of_other_formulas": [{"formula": "CsPuTe2", "space_group": "P6_3/mmc", "share_of_atoms": 0.533, "formation_energy_eV_per_atom": -1.468, "structure_is_from": "Alexandria"}, {"formula": "Li2Te", "space_group": "Fm-3m", "share_of_atoms": 0.25, "formation_energy_eV_per_atom": -1.178, "structure_is_from": "the Materials Project"}, {"formula": "PuTe3", "space_group": "Cmcm", "share_of_atoms": 0.133, "formation_energy_eV_per_atom": -0.963, "structure_is_from": "the Materials Project"}, {"formula": "Cs2Te3", "space_group": "Cmc2_1", "share_of_atoms": 0.083, "formation_energy_eV_per_atom": -0.924, "structure_is_from": "the Materials Project"}], "energy_above_that_mixture_meV_per_atom": 33}, "notes_on_the_results": {"notes": ["Through its 4 Te, Li shares edges with 4 Pu, and corners with 2 Li (Li–Te–Li 113°). Through its 6 Te, Pu shares edges with 4 Li and 2 Pu, and corners with 2 Pu (Pu–Te–Pu 147°). That count leaves out Cs.", "In r²SCAN+rVV10, a gap as narrow as this crystal's is often half the real one, or less."]}, "run_times": {"relaxation_and_ground_state": ["The learned potential PET-OMat, first guess at the structure, which DFT may not use (12 atoms): 16 s on 4 vCPUs (Intel Xeon).", "r²SCAN+rVV10 single point (12 atoms, 24 k-points, spin-polarised): 1.8 min on 4 vCPUs (Intel Xeon).", "r²SCAN+rVV10 single point, 12 runs (spin-polarised): from 40 s (12 atoms, 80 k-points, light settings) to 5.4 min (24 atoms, 40 k-points, light settings) on 16 vCPUs (Intel Xeon), summing to 25 min.", "r²SCAN+rVV10 relaxation, 3 runs (spin-polarised): from 1.8 min (12 atoms, 96 k-points, 2 steps) to 6.2 min (24 atoms, 48 k-points, 2 steps) on 16 vCPUs (Intel Xeon), summing to 13 min.", "r²SCAN+rVV10 single point with band energies, 3 runs (24 atoms, spin-polarised): from 1.8 min (16 k-points, bands at 14 k-points) to 4.9 min (48 k-points, bands at 53 k-points) on 16 vCPUs, summing to 8.6 min.", "r²SCAN+rVV10+SOC single point with band energies (24 atoms, 16 k-points, bands at 14 k-points): 19 min on 16 vCPUs (Intel Xeon).", "Together these used 18 vCPU-hours."]}}